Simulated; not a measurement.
{"formula": "SrMn(PO4)2", "space_group": "P-1", "property": "magnetic ground state among collinear orders", "method": {"name": "r²SCAN+U (U = 1.7 eV on Mn)", "program": "dft", "known_error": "On oxides and halides with a U in our tests, it told rightly whether a magnet has a net moment or is an antiferromagnet in 158 of 184, missed measured ordered moments by 0.3 μB on average, and gave an order to 10 of 11 that really have none. Its competing phases and elements may have used any of our builds. Put on one zero, their energies agreed within 0.13 meV per atom in nine of ten, but about one magnetic run in fifty ended in another state."}, "notes": ["The moments are spins alone, and a site's is that within a sphere whose radius is about 0.4 of its atom's shortest bond.", "A label such as O1 counts that element's sites, in the structure's order.", "In our tests on oxides, the gap in r²SCAN with a U missed measured ones by 0.5 eV on average, and was about as often too wide as too narrow."], "caution": "Some of these results are doubtful; see the notes after them.", "values": {"magnetic_order": "ferromagnetic", "kind_of_order_is_decided_in_this_method": false, "net_moment_μB_per_formula_unit": 3.0, "magnetisation_T": 0.23, "site_moments_μB": {"Mn": 2.64, "O1": -0.05, "O2": -0.03}, "list_of_orders": [{"order": "parallel spins", "energy_meV_per_magnetic_atom": 0}, {"order": "spins opposed in none of the Mn–Mn pairs at 3.20 Å, none at 4.52 Å and all at 7.54 Å", "energy_meV_per_magnetic_atom": 0.0}, {"order": "spins opposed in none of the Mn–Mn pairs at 3.20 Å, all at 4.52 Å and none at 7.54 Å", "energy_meV_per_magnetic_atom": 1.1}, {"order": "spins opposed in none of the Mn–Mn pairs at 3.20 Å, all at 4.52 Å and all at 7.54 Å", "energy_meV_per_magnetic_atom": 1.1}, {"order": "spins opposed in all of the Mn–Mn pairs at 3.20 Å, all at 4.52 Å and none at 7.54 Å", "energy_meV_per_magnetic_atom": 2.2}]}, "structure": {"cell": {"a": 5.43, "b": 6.802, "c": 8.954, "alpha": 109.1, "beta": 99.92, "gamma": 98.91}, "sites": [["Sr", "2i", 0.2825, 0.2519, 0.0404], ["Mn", "2i", 0.3489, 0.6533, 0.438], ["P", "2i", 0.1338, 0.4655, 0.6927], ["P", "2i", 0.3795, 0.9546, 0.2465], ["O", "2i", 0.0452, 0.7489, 0.4372], ["O", "2i", 0.0784, 0.4029, 0.3002], ["O", "2i", 0.1258, 0.9389, 0.1388], ["O", "2i", 0.2561, 0.476, 0.8588], ["O", "2i", 0.3583, 0.5316, 0.614], ["O", "2i", 0.3887, 0.7307, 0.2642], ["O", "2i", 0.4024, -0.0174, 0.8243], ["O", "2i", 0.4029, 0.1188, 0.4201]], "relaxed_in": "r²SCAN+U (U = 1.7 eV on Mn)", "starting_structure": "a calculated one from the Materials Project"}, "ground_state": {"method": "r²SCAN+U", "program": "dft", "energy_above_hull_meV_per_atom": 100}, "notes_on_the_results": {"notes": ["By their coarse meshes of k-points, the list's energies can be several meV off.", "The crystal's relaxation moved far from the starting structure.", "The crystal lies 100 meV per atom above another structure of this formula, one from OQMD in space group C2/m.", "The magnetic order is undecided, since the lowest states are too close to rank with confidence. One of them has opposed spins and no net moment, and the values are for another.", "This is the lowest state found from 17 collinear starts. The list's distances and energies, per Mn, are from rougher runs with fewer k-points, on the structure relaxed from parallel spins. With the full k-points, and relaxed only where that promised a gain, the best other state lies within 0.1 meV per Mn of it. In the rougher runs, an opposed order at +2.3 meV per Mn has a gap in r²SCAN+U that is 0.13 eV wider than parallel spins'. The list leaves out further states, from +2.3 up."]}}